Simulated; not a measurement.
{"formula": "Sr2YMn3O8", "space_group": "P4/mmm", "property": "electric field gradients and quadrupole couplings", "method": {"name": "r²SCAN+U (U = 1.7 eV on Mn)", "program": "dft", "known_error": "In our tests on 74 crystals, none a known magnet or with a U, 83 quadrupole couplings lay typically 10% from the measured ones, but small ones can be far off, and in four salts with nearly degenerate d orbitals Fe's Mössbauer splittings were mostly 1.6 to 3 times too large."}, "notes": ["The gradients are for atoms at rest. Vzz is the tensor's principal value of largest size. A coupling is the size of eQVzz/h, for the isotope's tabulated quadrupole moment Q (Stone, IAEA, INDC(NDS)-0833, 2021). A site's number counts its element's sites in the structure's order.", "The gradients are those of the magnetic state, whose order, uneven filling of the orbitals or slight distortion can give a site a gradient or an asymmetry that the structure's symmetry forbids. Where it makes a site's atoms differ, the largest is given. An NQR line leaves out the hyperfine field of that order, which would split it.", "The remaining notes are on the crystal's structure and ground state.", "r²SCAN+U can choose the wrong magnetic order, or give one to a crystal that really has none."], "caution": "Some of these results are doubtful; see the notes after them.", "structure": {"cell": {"a": 3.859, "c": 11.488}, "sites": [["Sr", "2g", 0, 0, 0.3439], ["Y", "1a", 0, 0, 0], ["Mn", "1d", 0.5, 0.5, 0.5], ["Mn", "2h", 0.5, 0.5, 0.158], ["O", "2e", 0, 0.5, 0.5], ["O", "2h", 0.5, 0.5, 0.3298], ["O", "4i", 0, 0.5, 0.1223]], "relaxed_in": "r²SCAN+U (U = 1.7 eV on Mn)", "starting_structure": "a guess, made by putting other elements into a known structure and scaling its cell"}, "values": {"sites": {"Sr": {"Vzz_1e21_V_per_m2": 4.53, "asymmetry": 0.0, "isotope": "87Sr", "quadrupole_coupling_size_MHz": 33.4, "highest_NQR_line_MHz": 5.57}, "Y": {"Vzz_1e21_V_per_m2": -1.6, "asymmetry": 0.0}, "Mn1": {"Vzz_1e21_V_per_m2": 1.48, "asymmetry": 0.0, "Vzz_axis": "along c (towards a neighbouring O)", "isotope": "55Mn", "quadrupole_coupling_size_MHz": 11.8, "highest_NQR_line_MHz": 3.54}, "Mn2": {"Vzz_1e21_V_per_m2": -0.5, "asymmetry": 0.0, "Vzz_axis": "along c (towards a neighbouring O)", "isotope": "55Mn", "quadrupole_coupling_size_MHz": 3.96, "highest_NQR_line_MHz": 1.19}, "O1": {"Vzz_1e21_V_per_m2": 10.3, "asymmetry": 0.07, "isotope": "17O", "quadrupole_coupling_size_MHz": 6.4, "highest_NQR_line_MHz": 1.92}, "O2": {"Vzz_1e21_V_per_m2": 7.69, "asymmetry": 0.0, "isotope": "17O", "quadrupole_coupling_size_MHz": 4.76, "highest_NQR_line_MHz": 1.43}, "O3": {"Vzz_1e21_V_per_m2": 7.12, "asymmetry": 0.34, "isotope": "17O", "quadrupole_coupling_size_MHz": 4.41, "highest_NQR_line_MHz": 1.29}}}, "ground_state": {"method": "r²SCAN+U", "program": "dft", "energy_above_hull_meV_per_atom": 16, "magnetic_order": "antiferromagnetic", "kind_of_order_is_decided_in_this_method": false}, "notes_on_the_results": {"notes": ["At Mn2, a coarser mesh of k-points changes the gradient by 8%.", "By Löwdin's projections, Mn1's d orbitals hold 5.01 electrons, and dxy + dx²−y² − (dxz + dyz)/2 − dz² is +0.07, with z along the axis of Vzz; Mn2's d orbitals hold 5.13 electrons, and dxy + dx²−y² − (dxz + dyz)/2 − dz² is −0.22, with z along the axis of Vzz. These counts move charge from anions to cations, so they compare only between sites with like neighbours, and to about 0.03 electron. A positive imbalance makes Vzz more positive, but uneven p orbitals, which aren't counted, often outweigh it.", "At Sr, Y, O1, O2 and O3, a coarser mesh of k-points may change the gradient by up to a quarter, or by 0.04 × 10²¹ V/m² where it is small.", "The remaining notes are on the crystal's structure and ground state.", "The Mn ions lie on a symmetry axis and, by a rough count from the net moment, may have their d level partly filled, and no run started from a Jahn–Teller distortion that alternates from ion to ion. So r²SCAN+U could have missed a gap that needs such a distortion, or an order of the orbitals or charges.", "The electrons with a U may settle in several states, and this is the lowest that a search found in this cell.", "The crystal comes out as a metal with its U, which suits insulators: a U favours moments, and an order of charges or orbitals that would open a gap can be missed."]}, "run_times": {"this_property": ["r²SCAN+U single point with electric field gradients, 2 runs (28 atoms, spin-polarised): 27 s (144 k-points) and 42 s (507 k-points) on 16 vCPUs (AMD EPYC).", "r²SCAN+U single point (28 atoms, 324 k-points, spin-polarised): 35 s on 16 vCPUs (AMD EPYC).", "Together these used 28 vCPU-minutes."]}}